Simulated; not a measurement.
{"formula": "Ca2Rh4Sn3Ge", "space_group": "P-4m2", "property": "relaxed structure and formation energy", "method": {"name": "r²SCAN", "program": "dft", "known_error": "On alloys and other crystals with few anions or none in our tests, it missed measured formation enthalpies by 0.05 eV per atom and volumes by 1.5% on average. Its competing phases and elements may have used any of our builds. Put on one zero, their energies agreed within 0.13 meV per atom in nine of ten, but about one magnetic run in fifty ended in another state."}, "notes": ["A learned potential took the relaxation's first steps, and DFT finished it. No distortion of lower symmetry was looked for, except any that an order of spins or orbitals brings, so the crystal may be unstable against one.", "The values with spin–orbit coupling rest on a further run, with no atom moved. All the others leave it out.", "The hull is built from a list of measured and predicted phases of these elements, in the same method. Most of those were relaxed by a learned potential and then loosely by DFT, which in a few left the potential's cell as it was.", "In our tests the cohesive energies of 22 transition metals missed by 0.4 eV per atom on average, and a compound carries its elements' errors in proportion.", "The states at the Fermi level are averaged over about 0.1 eV.", "A label such as Rh1 counts that element's sites, in the structure's order.", "The formation energy is relative to fcc Ca, fcc Rh, grey Sn and diamond Ge.", "Our list of phases has no other structure of this formula, so none was compared.", "r²SCAN puts grey tin, the reference for Sn, about 0.1 eV per atom too far below white tin, the metal (against the real difference in Mehl et al., arXiv:2010.07168). So a metal's formation energy can be about 0.1 eV too high for each Sn atom, as our fit to measured intermetallics also finds, with a wide scatter. That changes its energy above the hull only where elemental Sn is a competing phase."], "structure": {"cell": {"a": 4.399, "c": 10.611}, "sites": [["Ca", "2g", 0, 0.5, 0.2511], ["Rh", "1a", 0, 0, 0], ["Rh", "1b", 0.5, 0.5, 0], ["Rh", "2g", 0, 0.5, 0.6238], ["Sn", "1c", 0.5, 0.5, 0.5], ["Sn", "2g", 0, 0.5, 0.8687], ["Ge", "1d", 0, 0, 0.5]], "relaxed_in": "r²SCAN", "before_relaxation": {"source": "a calculated one from the Alexandria database", "space_group": "P-4m2", "cell": {"a": 4.459, "c": 10.594}, "sites": [["Ca", "2g", 0, 0.5, 0.25], ["Rh", "1a", 0, 0, 0], ["Rh", "1b", 0.5, 0.5, 0], ["Rh", "2g", 0, 0.5, 0.6229], ["Sn", "1c", 0.5, 0.5, 0.5], ["Sn", "2g", 0, 0.5, 0.8685], ["Ge", "1d", 0, 0, 0.5]]}}, "values": {"formation_energy_eV_per_atom": -0.651, "energy_above_hull_meV_per_atom": 58, "cohesive_energy_eV_per_atom": 4.61, "band_gap_eV": 0.0, "states_at_fermi_level_per_eV_per_atom": 0.48, "unenhanced_sommerfeld_coefficient_mJ_per_K2_per_mol_of_atoms": 1.12, "density_g_per_cm3": 7.44, "volume_Å3_per_atom": 20.53, "magnetic_order": "none", "formation_energy_with_spin_orbit_eV_per_atom": -0.649, "band_gap_with_spin_orbit_eV": 0.0, "states_at_fermi_level_with_spin_orbit_per_eV_per_atom": 0.48, "dimensions_of_bonding": 3, "is_polar": false, "nearest_neighbours_Å": {"Rh–Ge": 2.56, "Rh–Sn": 2.56, "Ca–Sn": 3.36}, "neighbours": {"Ca": "6 Sn (4 at 3.36 and 2 at 3.44 Å), 8 Rh (4 at 3.38 and 4 at 3.46 Å) and 2 Ge at 3.44 Å [1 more Sn at 4.06 Å]", "Rh1 and Rh2": "4 Sn at 2.60 Å, 4 Rh at 3.11 Å and 4 Ca at 3.46 Å", "Rh3": "3 Sn (2 at 2.56 and 1 at 2.60 Å), 2 Ge at 2.56 Å and 4 Ca at 3.38 Å", "Sn1": "4 Rh at 2.56 Å, 4 Ge at 3.11 Å and 4 Ca at 3.44 Å", "Sn2": "5 Rh at 2.60 Å and 4 Ca at 3.36 Å", "Ge": "4 Rh at 2.56 Å, 4 Sn at 3.11 Å and 4 Ca at 3.44 Å [distorted cuboctahedron]"}, "lowest_mixture_of_other_formulas": [{"formula": "CaRh2Sn2", "space_group": "P4/nmm", "share_of_atoms": 0.75, "formation_energy_eV_per_atom": -0.658, "structure_is_from": "Alexandria"}, {"formula": "CaRh2Ge2", "space_group": "I4/mmm", "share_of_atoms": 0.25, "formation_energy_eV_per_atom": -0.867, "structure_is_from": "the Materials Project"}], "energy_above_that_mixture_meV_per_atom": 58}, "notes_on_the_results": {"notes": ["No lower state came from starting with parallel or opposed spins."]}, "run_times": {"relaxation_and_ground_state": ["The learned potential PET-MAD, first guess at the structure, which DFT may not use (10 atoms): 15 s on 4 vCPUs (AMD EPYC).", "r²SCAN single point, 8 runs (10 atoms): from 15 s to 39 s (both of those: 192 k-points, spin-polarised, light settings) on 4 vCPUs (AMD EPYC), summing to 3.1 min.", "r²SCAN single point, 4 runs (20 atoms, spin-polarised, light settings): from 21 s (98 k-points) to 37 s (96 k-points) on 16 vCPUs (AMD EPYC), summing to 1.9 min.", "r²SCAN relaxation (10 atoms, 196 k-points, 6 steps): 16 s on 16 vCPUs (AMD EPYC).", "r²SCAN single point with band energies (10 atoms, 256 k-points, bands at 121 k-points): 19 s on 16 vCPUs (AMD EPYC).", "r²SCAN single point with density of states (10 atoms, 147 k-points, 1,176-point k-mesh for the density of states): 16 s on 16 vCPUs (AMD EPYC).", "r²SCAN+SOC single point with density of states (10 atoms, 147 k-points, 1,176-point k-mesh for the density of states): 44 s on 16 vCPUs (AMD EPYC).", "Together these used 69 vCPU-minutes."]}}